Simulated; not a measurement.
{"formula": "IrF3", "space_group": "C2/m", "property": "spin–orbit splittings at the band edges", "method": {"name": "r²SCAN with spin–orbit coupling", "program": "dft", "known_error": "In our tests on 11 semiconductors with no atom heavier than tellurium, r²SCAN's split-off energies were typically 5% under the measured ones (in Carrier and Wei, arXiv:cond-mat/0403409), while its gaps are usually too narrow, and its spin splittings have had only one test against measurement (Sakano et al., arXiv:1205.3005)."}, "notes": ["The bands, and so the gap, were made self-consistent with spin–orbit coupling, with no atom moved.", "The crystal has an inversion, which with time reversal keeps every level twofold, so no band's spins are split.", "Coordinates of k are in the reciprocal axes of the conventional cell.", "The remaining notes are on the crystal's structure and ground state.", "In our tests on compounds of Rh, Ir, Pd, Pt or Au with oxygen or a halogen, the gap in r²SCAN+rVV10 was typically 30 to 50% narrower than HSE06's, which may itself be too wide."], "structure": {"cell": {"a": 5.395, "b": 9.335, "c": 4.595, "beta": 113.08}, "sites": [["Ir", "4g", 0, 0.1665, 0], ["F", "4i", 0.2299, 0, 0.2341], ["F", "8j", 0.2483, 0.1736, 0.7664]], "relaxed_in": "r²SCAN+rVV10", "starting_structure": "a calculated one from the Open Quantum Materials Database"}, "values": {"r²SCAN_gap_without_the_coupling_eV": 2.08, "r²SCAN_gap_with_the_coupling_eV": 2.01, "valence_top_at": "near k = (0, 0.5, 0)", "conduction_bottom_at": "near k = (0.72, 0, −0.31)", "valence_spin_splitting_meV": 0, "valence_spin_splitting_coefficient_α_eV_Å": 0, "conduction_spin_splitting_meV": 0, "conduction_spin_splitting_coefficient_α_eV_Å": 0}, "ground_state": {"method": "r²SCAN+rVV10", "program": "dft", "energy_above_hull_meV_per_atom": 102, "magnetic_order": "none"}, "notes_on_the_results": {"notes": ["Without the coupling, neither edge is a threefold level that lies clear of the other bands, so no split-off energy is given.", "The remaining notes are on the crystal's structure and ground state.", "The crystal lies 102 meV per atom above another structure of this formula, a measured one (COD 2310601) in space group R-3c."]}, "run_times": {"this_property": ["r²SCAN single point, 2 runs (8 atoms): 6 s (96 k-points) and 20 s (392 k-points) on 4 vCPUs (Intel Xeon).", "r²SCAN single point with band energies, 3 runs (8 atoms, 96 k-points): from 6 s (bands at 10 k-points) to 18 s (bands at 188 k-points) on 4 vCPUs (Intel Xeon), summing to 33 s.", "r²SCAN+SOC single point with band energies (8 atoms, 96 k-points, with a search for the band edges over many further k-points): 5 s on 16 vCPUs (AMD EPYC).", "Together these used 5.3 vCPU-minutes."]}}